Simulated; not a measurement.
{"formula": "AgCd2AlSe4", "space_group": "I-42m", "property": "electronic permittivity and Born charges", "method": {"name": "HSE06 perturbation theory, with the ions held, on the structure from r²SCAN+rVV10", "program": "dft", "known_error": "In our tests of HSE06 on 19 crystals without moments, the electronic permittivity was typically 2% from the measured one, and at worst 35% too low."}, "notes": ["The indices and the reflectance, at normal incidence, hold well below the gap and above the vibrations, and the polarisability is by Clausius and Mossotti's relation. A single permittivity is a mean over directions, and the single index and the reflectance follow from the mean electronic permittivity. The principal indices are listed lowest first, and the birefringence is their spread.", "Tensors have x along a and y in the plane of a and b, and a Born tensor is that of the atom at its site's listed position, with a row for each direction of the field.", "The structure's stability wasn't tested in HSE06.", "The remaining notes are on the crystal's structure and ground state.", "r²SCAN+rVV10 puts Cu's and Ag's filled d levels too high, so such a compound's gap is typically 0.6 to 1.1 eV too narrow, and can close."], "caution": "Some of these results are doubtful; see the notes after them.", "structure": {"cell": {"a": 6.05, "c": 11.49}, "sites": [["Ag", "2a", 0, 0, 0], ["Cd", "4d", 0, 0.5, 0.25], ["Al", "2b", 0, 0, 0.5], ["Se", "8i", 0.2317, 0.2317, 0.3837]], "relaxed_in": "r²SCAN+rVV10", "starting_structure": "a calculated one, made by putting other elements into a structure from the Materials Project or the Crystallography Open Database and relaxing it with the learned potential PET-OMat"}, "values": {"electronic_permittivity": 5.94, "refractive_index": 2.44, "principal_refractive_indices": [2.417, 2.448, 2.448], "birefringence": 0.031, "reflectance_below_the_gap": 0.175, "electronic_polarisability_Å3_per_formula_unit": 31.2, "electronic_permittivity_tensor": [[5.99, 0, 0], [0, 5.99, 0], [0, 0, 5.84]], "born_charges_e": [{"site": "Ag", "mean": 1.16, "tensor": [[1.28, 0, 0], [0, 1.28, 0], [0, 0, 0.93]]}, {"site": "Cd", "mean": 2.25, "tensor": [[2.24, 0.05, 0], [-0.05, 2.24, 0], [0, 0, 2.28]]}, {"site": "Al", "mean": 2.47, "tensor": [[2.45, 0, 0], [0, 2.45, 0], [0, 0, 2.52]]}, {"site": "Se", "mean": -2.04, "tensor": [[-2.05, 0, 0.4], [0, -2.05, 0.4], [0.36, 0.36, -2.0]]}]}, "ground_state": {"method": "r²SCAN+rVV10", "program": "dft", "energy_above_hull_meV_per_atom": 0, "magnetic_order": "none"}, "notes_on_the_results": {"notes": ["The field's k-mesh was a little too coarse. So the response is corrected by two thirds of the change that r²SCAN shows from that mesh to a converged one, since HSE06's electronic permittivity changed by about that share in our tests. Uncorrected, its mean is 5.77.", "Where the gap without exact exchange is narrow or closed, as it is here, HSE06's electronic permittivity can be far off."]}, "run_times": {"this_property": ["HSE06 single point (8 atoms, 36 k-points): 55 s on 16 vCPUs (AMD EPYC).", "HSE06 DFPT permittivity and Born charges with their ground state (8 atoms, 36 k-points): 16 min on 16 vCPUs (AMD EPYC).", "r²SCAN DFPT permittivity and Born charges with their ground state (8 atoms, 36 k-points): 2.7 min on 4 vCPUs (Intel Xeon).", "r²SCAN DFPT permittivity and Born charges with their ground state (8 atoms, 5×5×5 k-mesh, 10×10×10 k-mesh for the field's response in a reduced basis): 74 s on one H100 GPU.", "Together these used 4.6 vCPU-hours and 74 s of an H100."]}}